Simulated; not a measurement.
{"material": "amorphous SiO₂/largely crystalline HfO₂ with an oxide layer of 50% Tb and 50% W", "family": "dipole layers between amorphous silica and largely crystalline hafnia", "design": {"dopant": "W", "codopant": "Tb", "share": 50}, "added_cations_1e14_per_cm2": {"Tb": 3.63, "W": 3.63}, "method": "Learned potentials made this structure. NEP89 quenched the two films, and PET-MAD relaxed them, and then, with every mass set to 25 u, melted the middle of the stack at 5000 K, held it at 3200 K for 4.5 ps, cooled it to 1400 K in 9 ps and then to 100 K, and relaxed it. r²SCAN in our DFT code at 500 eV (PAW, Γ point, dipole correction) then relaxed it for up to 12 steps, towards 0.12 eV/Å. Atoms tagged 0 stayed where the potentials put them, and those tagged 2 moved as one body. The undoped stacks' and crystalline oxides' values were calculated beforehand in our DFT code, with the same PAW files. A threshold shift is the vacuum step of a blank, which is the same stack with a layer of HfO₂, less this stack's. The learned potential is poor for open 4f shells, so it melted Y in place of Tb, and only the DFT relaxation tells the two apart. There Tb is trivalent, with its 4f electrons held in the core, so their levels are left out of the gap.", "check_against_measurements": "This method missed its check: for six elements, differences between mean shifts were 0.32 V off, where 0.25 was allowed and predicting no change gives 0.44. That supports a large change's direction, and not its size. The other quantities are unchecked. No measured shift was compared for Tb. No measured shift was compared for W.", "limits": "There is no silicon channel, gate metal or fixed charge, and the layer was put at the interface by hand. The potentials have no explicit long-range electrostatics. PET-MAD's energies favour large dipoles more than r²SCAN's do, so it probably exaggerates differences between layers. The slab's free faces can set its gap. The melt's height is fixed by an assumed volume for each oxide, which the added thickness mostly repeats.", "note": "This is one small glass. Its step scatters from glass to glass by 0.6 to 1.2 V, depending on the layer, so only the mean of many is a prediction. A state's shares are as our DFT code divides it among the atoms, and another division would give other shares.", "caution": "Some of these results are doubtful; see the notes after them.", "zero_of_the_shifts": "The blank only adds HfO₂ to HfO₂, which should shift nothing, yet its vacuum step lies 0.26 ± 0.05 V from that of the stack with no layer, for an unknown cause. So the zero of these shifts is unsure by about that much, and those from the blank were mostly more negative than the measured ones. This layer's mean shift is negative from the blank and positive from the stack with no layer, so the calculation doesn't show which way it moves a threshold.", "threshold_shift_of_all_cells_V": {"mean": -0.208, "standard_error": 0.063, "cells": 125, "mean_from_the_stack_with_no_layer": 0.048}, "r2SCAN": {"vacuum_step_hafnia_less_silica_eV": -1.139, "slab_gap_eV": 3.775, "highest_filled_state_shares": {"Si": 0.0, "O": 0.94, "Hf": 0.06, "W": 0.01, "Tb": 0.0}, "lowest_empty_state_shares": {"Si": 0.0, "O": 0.39, "Hf": 0.08, "W": 0.51, "Tb": 0.02}, "threshold_shift_V": -0.462, "largest_force_left_eV_per_angstrom": 0.116, "dopants": {"Tb": {"effective_coordination_number": 5.14, "oxygen_bond_angstrom": 2.262, "share_of_its_oxygens_on_Si": 0.53, "share_of_its_oxygens_on_Hf": 0.11}, "W": {"effective_coordination_number": 4.12, "oxygen_bond_angstrom": 1.805, "share_of_its_oxygens_on_Si": 0.12, "share_of_its_oxygens_on_Hf": 0.35}}, "Si_O_Si_bridges": 44, "oxygens_on_one_Si": 8, "O_O_bonds": 0}, "structure_from_the_learned_potentials": {"cell_angstrom": [10.5, 10.5, 30.0], "elements": "Si Si Si Si O Si O O O O O O O O Si O Si O O O O Si Si O Si O Si Si O Si O Si O O Si O O Si Si O Si O O O Si O Si O O O O O O O O Si O O O Si O O O O O O Si O O O Si O O O O Hf Hf Hf O O Hf O Hf O Hf O O Hf O O Hf Hf O O Hf Hf O O Hf Hf O O O O Hf O O Hf O Hf O O Hf O O O O O O O Hf O O O O Hf Hf O O O O O Hf Hf O O O O O O O O Hf Hf W O O O Tb O W W O O Tb O O O Tb O O O O O O O O W Tb O", "tags": "10110101010010101001100110010000001010010001110011011111001011010101111012222222211112211112212111111122111221212121221211121121221112221212222211111111111111111111111111", "positions_angstrom": [[5.175, 9.858, 11.671], [0.029, 0.477, 6.203], [4.061, 1.993, 11.539], [1.453, 1.15, 9.908], [0.359, 4.674, 5.564], [0.189, 3.706, 11.164], [9.82, 3.483, 7.586], [8.422, 0.743, 12.228], [0.684, 6.24, 7.773], [6.713, 9.36, 11.672], [0.181, 1.954, 5.551], [3.672, 9.9, 7.855], [10.367, 7.394, 10.083], [10.15, 7.222, 5.574], [4.568, 3.913, 9.462], [7.643, 7.976, 5.652], [10.318, 6.067, 9.135], [6.54, 6.491, 7.45], [8.519, 3.264, 5.283], [4.767, 10.18, 10.136], [1.463, 8.153, 12.087], [5.299, 6.483, 8.462], [2.772, 0.63, 7.253], [1.4, 4.248, 12.187], [8.225, 9.9, 11.364], [7.267, 3.893, 7.505], [9.726, 9.904, 8.724], [2.914, 4.601, 11.705], [4.418, 3.445, 7.954], [9.18, 8.419, 6.079], [9.658, 9.838, 5.403], [4.358, 3.107, 6.384], [4.987, 6.878, 5.372], [2.139, 1.494, 8.482], [6.537, 4.575, 13.913], [1.559, 10.446, 6.411], [4.162, 8.71, 12.247], [0.732, 6.16, 6.143], [6.57, 6.749, 5.862], [5.295, 7.99, 9.007], [3.713, 6.039, 6.034], [9.44, 8.628, 7.698], [3.912, 6.239, 7.638], [5.11, 2.646, 10.393], [4.11, 9.068, 9.175], [3.235, 6.188, 11.918], [8.556, 4.02, 8.46], [9.779, 0.637, 7.647], [4.971, 0.872, 12.325], [9.977, 6.446, 12.578], [2.232, 6.563, 5.642], [0.454, 2.261, 10.485], [5.45, 5.278, 9.542], [9.413, 8.944, 12.022], [8.296, 3.173, 9.773], [10.436, 7.662, 11.706], [7.074, 5.351, 5.212], [8.817, 5.601, 8.783], [9.518, 3.599, 12.261], [9.993, 3.36, 5.974], [0.351, 4.813, 10.008], [2.714, 1.237, 10.991], [3.708, 4.437, 5.686], [0.598, 10.243, 9.656], [3.584, 1.677, 6.295], [5.689, 8.525, 19.615], [7.146, 3.866, 5.88], [3.121, 4.266, 10.122], [2.971, 8.216, 9.99], [8.483, 9.969, 9.766], [2.962, 7.795, 11.584], [5.812, 2.971, 5.65], [1.898, 0.352, 18.915], [0.69, 6.635, 24.735], [7.694, 6.634, 24.728], [4.193, 0.016, 23.258], [5.943, 2.68, 24.358], [7.693, 0.018, 23.259], [5.943, 4.151, 22.965], [9.445, 6.679, 22.772], [9.442, 2.68, 24.365], [5.255, 5.212, 14.605], [0.844, 9.253, 19.233], [6.151, 0.808, 18.848], [7.427, 9.681, 19.362], [5.944, 6.678, 22.772], [9.444, 4.151, 22.974], [0.334, 3.978, 19.3], [0.528, 7.78, 20.595], [4.209, 5.781, 21.092], [4.266, 8.008, 18.07], [7.694, 5.265, 23.255], [7.689, 3.828, 24.785], [3.867, 2.193, 19.419], [0.693, 5.267, 23.261], [4.351, 4.321, 19.115], [4.231, 0.396, 21.199], [7.435, 9.191, 14.448], [4.452, 1.276, 17.555], [2.433, 1.218, 20.581], [0.889, 2.951, 17.614], [2.776, 8.02, 19.477], [2.44, 1.431, 22.776], [2.442, 9.404, 22.974], [9.64, 1.311, 20.637], [0.595, 5.28, 21.159], [7.979, 7.937, 20.257], [0.691, 0.018, 23.261], [5.945, 1.428, 22.775], [6.098, 6.728, 20.559], [2.439, 6.682, 22.777], [0.946, 2.557, 20.666], [4.193, 5.266, 23.256], [2.38, 4.908, 19.312], [4.195, 6.632, 24.731], [1.432, 6.144, 15.02], [9.442, 9.402, 22.969], [4.194, 3.825, 24.784], [7.708, 9.443, 17.351], [5.944, 9.4, 22.968], [5.752, 1.662, 20.618], [9.187, 2.849, 19.584], [7.648, 5.544, 21.132], [0.692, 1.385, 24.736], [6.661, 2.869, 14.181], [9.399, 6.533, 20.602], [2.443, 2.68, 24.361], [7.266, 3.077, 17.066], [7.691, 9.076, 24.786], [0.69, 9.078, 24.786], [3.072, 6.916, 16.844], [7.62, 0.513, 21.019], [2.255, 6.476, 20.638], [2.442, 7.93, 24.362], [4.194, 9.075, 24.785], [0.693, 3.828, 24.788], [6.659, 4.652, 12.333], [7.693, 1.385, 24.735], [0.769, 0.028, 21.173], [4.192, 1.383, 24.73], [2.443, 4.152, 22.972], [9.442, 1.431, 22.778], [5.943, 7.928, 24.358], [9.442, 7.929, 24.358], [1.258, 2.28, 15.96], [0.826, 8.405, 17.443], [5.806, 3.563, 20.258], [8.005, 4.777, 14.708], [10.267, 4.936, 14.005], [3.744, 3.35, 12.426], [6.596, 9.591, 15.946], [8.004, 2.83, 15.552], [10.387, 8.384, 14.937], [2.805, 1.482, 16.335], [7.5, 2.808, 11.661], [9.478, 10.226, 19.297], [1.86, 3.594, 14.907], [9.812, 5.624, 18.925], [3.497, 5.073, 15.735], [2.547, 8.928, 15.058], [9.821, 3.246, 15.556], [5.279, 6.132, 18.763], [5.621, 0.611, 15.953], [8.254, 1.035, 15.43], [4.045, 9.919, 17.777], [0.488, 0.938, 15.059], [4.282, 3.639, 17.255], [1.417, 7.86, 15.764], [9.446, 10.174, 14.12], [5.523, 8.231, 16.278]]}, "structure_after_r2SCAN": {"cell_angstrom": [10.5, 10.5, 30.0], "elements": "Si Si Si Si O Si O O O O O O O O Si O Si O O O O Si Si O Si O Si Si O Si O Si O O Si O O Si Si O Si O O O Si O Si O O O O O O O O Si O O O Si O O O O O O Si O O O Si O O O O Hf Hf Hf O O Hf O Hf O Hf O O Hf O O Hf Hf O O Hf Hf O O Hf Hf O O O O Hf O O Hf O Hf O O Hf O O O O O O O Hf O O O O Hf Hf O O O O O Hf Hf O O O O O O O O Hf Hf W O O O Tb O W W O O Tb O O O Tb O O O O O O O O W Tb O", "tags": "10110101010010101001100110010000001010010001110011011111001011010101111012222222211112211112212111111122111221212121221211121121221112221212222211111111111111111111111111", "positions_angstrom": [[5.164, 9.873, 11.678], [0.029, 0.477, 6.203], [4.045, 2.005, 11.542], [1.445, 1.168, 9.91], [0.359, 4.674, 5.564], [0.186, 3.733, 11.181], [9.82, 3.483, 7.586], [8.406, 0.767, 12.226], [0.684, 6.24, 7.773], [6.705, 9.39, 11.674], [0.181, 1.954, 5.551], [3.672, 9.9, 7.855], [10.354, 7.428, 10.063], [10.15, 7.222, 5.574], [4.557, 3.921, 9.46], [7.643, 7.976, 5.652], [10.313, 6.083, 9.138], [6.54, 6.491, 7.45], [8.519, 3.264, 5.283], [4.765, 10.186, 10.137], [1.45, 8.174, 12.073], [5.299, 6.483, 8.462], [2.772, 0.63, 7.253], [1.403, 4.27, 12.199], [8.217, 9.922, 11.362], [7.267, 3.893, 7.505], [9.726, 9.904, 8.724], [2.912, 4.62, 11.704], [4.418, 3.445, 7.954], [9.18, 8.419, 6.079], [9.658, 9.838, 5.403], [4.358, 3.107, 6.384], [4.987, 6.878, 5.372], [2.139, 1.494, 8.482], [6.542, 4.665, 13.899], [1.559, 10.446, 6.411], [4.145, 8.728, 12.247], [0.732, 6.16, 6.143], [6.57, 6.749, 5.862], [5.29, 7.992, 9.005], [3.713, 6.039, 6.034], [9.44, 8.628, 7.698], [3.912, 6.239, 7.638], [5.093, 2.657, 10.396], [4.11, 9.072, 9.177], [3.226, 6.209, 11.91], [8.556, 4.02, 8.46], [9.779, 0.637, 7.647], [4.953, 0.885, 12.329], [9.952, 6.469, 12.541], [2.232, 6.563, 5.642], [0.464, 2.295, 10.487], [5.449, 5.277, 9.539], [9.407, 8.974, 12.021], [8.307, 3.184, 9.778], [10.422, 7.691, 11.69], [7.074, 5.351, 5.212], [8.817, 5.601, 8.783], [9.52, 3.621, 12.283], [9.993, 3.36, 5.974], [0.353, 4.847, 10.029], [2.703, 1.244, 10.996], [3.708, 4.437, 5.686], [0.59, 10.262, 9.661], [3.584, 1.677, 6.295], [5.609, 8.584, 19.709], [7.146, 3.866, 5.88], [3.112, 4.284, 10.119], [2.966, 8.226, 9.987], [8.479, 9.98, 9.762], [2.949, 7.813, 11.579], [5.812, 2.971, 5.65], [1.812, 0.388, 19.009], [0.583, 6.685, 24.84], [7.586, 6.685, 24.833], [4.086, 0.066, 23.362], [5.835, 2.73, 24.463], [7.586, 0.068, 23.364], [5.836, 4.201, 23.07], [9.338, 6.73, 22.877], [9.335, 2.73, 24.47], [5.255, 5.281, 14.601], [0.764, 9.286, 19.29], [6.06, 0.845, 18.947], [7.358, 9.736, 19.454], [5.837, 6.729, 22.877], [9.336, 4.201, 23.079], [0.231, 4.014, 19.394], [0.424, 7.81, 20.647], [4.106, 5.824, 21.198], [4.194, 8.057, 18.18], [7.586, 5.316, 23.36], [7.582, 3.878, 24.89], [3.766, 2.23, 19.505], [0.586, 5.318, 23.366], [4.254, 4.362, 19.213], [4.119, 0.432, 21.301], [7.395, 9.266, 14.532], [4.372, 1.311, 17.654], [2.33, 1.261, 20.676], [0.809, 3.003, 17.698], [2.689, 8.048, 19.563], [2.332, 1.481, 22.88], [2.334, 9.454, 23.079], [9.553, 1.343, 20.74], [0.485, 5.317, 21.254], [7.889, 7.979, 20.33], [0.584, 0.068, 23.366], [5.837, 1.478, 22.88], [6.002, 6.792, 20.672], [2.332, 6.732, 22.882], [0.851, 2.601, 20.762], [4.086, 5.317, 23.361], [2.278, 4.958, 19.41], [4.087, 6.683, 24.836], [1.447, 6.232, 15.032], [9.335, 9.452, 23.074], [4.086, 3.876, 24.888], [7.678, 9.555, 17.437], [5.836, 9.45, 23.073], [5.644, 1.689, 20.723], [9.099, 2.864, 19.671], [7.54, 5.596, 21.237], [0.585, 1.436, 24.841], [6.66, 2.962, 14.168], [9.294, 6.567, 20.692], [2.335, 2.73, 24.466], [7.23, 3.188, 17.079], [7.584, 9.127, 24.89], [0.582, 9.128, 24.891], [3.038, 6.987, 16.904], [7.52, 0.545, 21.118], [2.152, 6.517, 20.732], [2.334, 7.98, 24.467], [4.086, 9.125, 24.89], [0.586, 3.878, 24.893], [6.664, 4.745, 12.32], [7.586, 1.435, 24.839], [0.683, 0.06, 21.27], [4.085, 1.434, 24.835], [2.336, 4.203, 23.077], [9.335, 1.481, 22.883], [5.836, 7.979, 24.463], [9.334, 7.979, 24.463], [1.203, 2.352, 16.041], [0.8, 8.474, 17.481], [5.694, 3.587, 20.366], [8.002, 4.869, 14.706], [10.275, 5.006, 14.036], [3.739, 3.368, 12.422], [6.553, 9.653, 16.04], [7.978, 2.922, 15.573], [10.393, 8.454, 14.954], [2.742, 1.544, 16.419], [7.485, 2.86, 11.684], [9.399, 10.266, 19.399], [1.833, 3.657, 14.99], [9.68, 5.64, 19.016], [3.497, 5.146, 15.774], [2.553, 9.007, 15.098], [9.793, 3.332, 15.601], [5.191, 6.176, 18.883], [5.571, 0.665, 16.058], [8.211, 1.134, 15.447], [3.959, 9.961, 17.863], [0.432, 1.02, 15.126], [4.219, 3.716, 17.348], [1.419, 7.94, 15.799], [9.408, 10.242, 14.142], [5.498, 8.287, 16.4]]}, "notes_on_the_results": {"known_limit": "Where our DFT code holds a lanthanide's 4f shell in the core, it uses pslibrary's PAW files with an added f projector. That projector was set by agreement with VASP, so a repeat in VASP isn't wholly independent. "}, "run_times": ["melt and quench of 2 cells with the learned potential PET-MAD, 64 runs (170 atoms): 2,822 to 5,839 s each on 4 vCPUs (AMD EPYC, Intel Xeon).", "r²SCAN relaxation in our DFT code, 128 runs (170 atoms): 163 to 1,241 s each on 16 vCPUs (AMD EPYC, Intel Xeon).", "HSE06 single point in our DFT code, 3 runs (170 atoms): 606 to 1,069 s each on 16 vCPUs (AMD EPYC, Intel Xeon)."]}